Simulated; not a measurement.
{"formula": "Cs2PdBr4", "space_group": "P4/mmm", "property": "Bader charges", "method": {"name": "r²SCAN+rVV10, with Bader's analysis of the density", "program": "our DFT code", "known_error": "In our tests on over 100 crystals, our DFT code's and VASP's mean charges of an element differed by 0.01 e in the median, and by about 0.3 e at most, in perchlorates, where our DFT code's match a calculation with all the electrons."}, "notes": ["A Bader charge is not an oxidation state: in a salt it's usually smaller, and in an alloy it also counts how the atoms share the space.", "Our own script averages the atoms' charges, and gives any maximum of the density on a bond between two like atoms of a non-metal or metalloid to those atoms.", "The remaining notes are on the crystal's structure and ground state.", "In our tests on compounds of Rh, Ir, Pd, Pt or Au with oxygen or a halogen, the gap in r²SCAN+rVV10 was typically 30 to 50% narrower than HSE06's, which may itself be too wide."], "structure": {"cell": {"a": 7.694, "c": 4.813}, "sites": [["Cs", "2e", 0, 0.5, 0.5], ["Pd", "1a", 0, 0, 0], ["Br", "4j", 0.2261, 0.2261, 0]], "relaxed_in": "r²SCAN+rVV10", "starting_structure": "a calculated one, made by putting other elements into a structure from the Materials Project or the Crystallography Open Database and relaxing it with the learned potential PET-OMat"}, "values": {"mean_charges_e": {"Cs": 0.84, "Pd": 0.44, "Br": -0.53}, "mean_basin_volumes_Å3": {"Cs": 38.1, "Pd": 25.8, "Br": 38.9}}, "ground_state": {"method": "r²SCAN+rVV10", "program": "our DFT code", "energy_above_hull_meV_per_atom": 21, "magnetic_order": "none"}, "notes_on_the_results": {"notes": ["The basins leave out 10% of the cell, where the density is under 0.001 electrons per bohr³."]}, "run_times": {"this_property": ["Our DFT code, r²SCAN+rVV10 single point with Bader charges (7 atoms, 128 k-points): 22 s on 4 vCPUs (Intel Xeon)."]}}